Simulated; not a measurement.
{"formula": "Ti3VFe8", "space_group": "R3m", "property": "plasma frequency and Fermi velocity", "method": {"name": "r²SCAN", "program": "The DFT code and BoltzTraP2 26.3.1", "known_error": "In our tests on 28 metals, its plasma frequencies missed the measured ones by 13% in the median and were mostly too high, most of all in the magnets Fe and FeSn, at 1.7 and 2.6 times the measured."}, "notes": ["BoltzTraP2 interpolated the bands from 6944 irreducible k-points. The sums over the Fermi surface are at 300 K, without spin–orbit coupling. The plasma frequency is Drude's, unscreened. All electrons are taken to have one mean free path λ, which isn't calculated. Correlations that make electrons heavier are left out.", "These are the figures of the magnetic order that is given, and can change much with that order.", "The remaining notes are on the crystal's structure and ground state.", "r²SCAN puts the magnetic metals Cr, Fe and Co too low in energy beside many of their compounds, so one that has been made can seem unstable, most of all where that element is among its competing phases.", "r²SCAN can give a metal moments that are too large, or that the real one lacks, and can choose the wrong order."], "values": {"plasma_frequency_eV": 3.25, "rms_fermi_velocity_1e5_m_per_s": 2.33, "resistivity_times_mean_free_path_1e-16_ohm_m2": 13.3, "lowest_plasma_frequency_eV": 3.24, "highest_plasma_frequency_eV": 3.25, "resistivity_times_mean_free_path_along_best_axis_1e-16_ohm_m2": 13.3, "resistivity_times_mean_free_path_along_worst_axis_1e-16_ohm_m2": 13.3, "spin_polarisation_of_current_percent": 55}, "structure": {"cell": {"a": 4.812, "c": 23.537}, "sites": [["Ti", "3a", 0, 0, 0], ["Ti", "3a", 0, 0, 0.1253], ["Ti", "3a", 0, 0, 0.501], ["V", "3a", 0, 0, 0.6258], ["Fe", "3a", 0, 0, 0.3129], ["Fe", "3a", 0, 0, 0.8134], ["Fe", "9b", 0.1664, 0.8336, 0.3961], ["Fe", "9b", 0.167, 0.833, 0.8969]], "relaxed_in": "r²SCAN", "starting_structure": "a guess, made by putting other elements into a structure that a learned potential had relaxed, and scaling its cell"}, "ground_state": {"method": "r²SCAN", "program": "dft", "energy_above_hull_meV_per_atom": 47, "magnetic_order": "ferrimagnetic"}, "notes_on_the_results": {"notes": ["The plasma frequency is 3.25 eV in the ab plane and 3.24 along c, with a root mean square of 3.25.", "The mean plasma frequency is 2.86 eV for the majority spin and 1.53 eV for the minority spin, which add in squares. In these sums the two spins have 0.40 and 0.57 states per eV and atom, with root-mean-square velocities of 3.20 and 1.44 × 10⁵ m/s. With one relaxation time, the current's spin polarisation is 55%, in favour of the majority spin."]}, "run_times": {"this_property": ["r²SCAN single point with band energies, 36 runs (12 atoms, 500 k-points, spin-polarised): from 30 s (bands at 58 k-points) to 83 s (bands at 320 k-points) on 16 vCPUs, summing to 36 min.", "BoltzTraP2, band interpolation and Boltzmann transport, 5 runs (12 atoms, 21 bands): from 6 s (58 irreducible k-points) to 41 s (2,480 irreducible k-points) on 4 vCPUs (Intel Xeon), summing to 77 s.", "BoltzTraP2, band interpolation and Boltzmann transport (12 atoms, 21 bands, 6,944 irreducible k-points): 3.7 min on 32 vCPUs (AMD EPYC).", "Together these used 12 vCPU-hours."]}}